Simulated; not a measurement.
{"formula": "Hf2FeCoIr2Al2", "space_group": "P-4m2", "property": "Bader charges", "method": {"name": "r²SCAN, with Bader's analysis of the density", "program": "our DFT code", "known_error": "In our tests on over 100 crystals, our DFT code's and VASP's mean charges of an element differed by 0.01 e in the median, and by about 0.3 e at most, in perchlorates, where our DFT code's match a calculation with all the electrons."}, "notes": ["A Bader charge is not an oxidation state: in a salt it's usually smaller, and in an alloy it also counts how the atoms share the space.", "Our own script averages the atoms' charges, and gives any maximum of the density on a bond between two like atoms of a non-metal or metalloid to those atoms.", "Electrons between the atoms, as in an electride, count as an atom's unless the density has a maximum there.", "The values leave out spin–orbit coupling.", "The remaining notes are on the crystal's structure and ground state.", "r²SCAN puts the magnetic metals Cr, Fe and Co too low in energy beside many of their compounds, so one that has been made can seem unstable, most of all where that element is among its competing phases.", "r²SCAN can give a metal moments that are too large, or that the real one lacks, and can choose the wrong order."], "values": {"mean_charges_e": {"Hf": 1.66, "Fe": -0.61, "Co": -0.63, "Ir": -2.88, "Al": 1.84}, "mean_basin_volumes_Å3": {"Hf": 11.8, "Fe": 14.6, "Co": 14.5, "Ir": 25.9, "Al": 6.3}}, "structure": {"cell": {"a": 4.361, "c": 6.171}, "sites": [["Hf", "2g", 0, 0.5, 0.2498], ["Fe", "1a", 0, 0, 0], ["Co", "1c", 0.5, 0.5, 0.5], ["Ir", "1b", 0.5, 0.5, 0], ["Ir", "1d", 0, 0, 0.5], ["Al", "2g", 0, 0.5, 0.7498]], "relaxed_in": "r²SCAN", "starting_structure": "a calculated one from the Open Quantum Materials Database"}, "ground_state": {"method": "r²SCAN", "program": "our DFT code", "energy_above_hull_meV_per_atom": 30, "magnetic_order": "antiferromagnetic"}, "run_times": {"this_property": ["Our DFT code, r²SCAN single point with Bader charges (16 atoms, 360 k-points, spin-polarised): 83 s on 16 vCPUs (AMD EPYC)."]}}